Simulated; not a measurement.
{"formula": "Ca3ThPu2N6", "space_group": "C2/m", "property": "relaxed structure and formation energy", "method": {"name": "r²SCAN", "program": "dft", "known_error": "On compounds of Pa to Cm in our tests, with or without rVV10, it missed over 50 measured formation enthalpies by 0.07 to 0.08 eV per atom and 147 volumes by 2.2% on average."}, "notes": ["A learned potential took the relaxation's first steps, and DFT finished it. No distortion of lower symmetry was looked for, except any that an order of spins or orbitals brings, so the crystal may be unstable against one.", "The values with spin–orbit coupling rest on a further run, with no atom moved and the spins started along c. All the others leave it out. With Pa to Cm we haven't tested the coupling's effect on the formation energy against measurement, and it can differ much between functionals and between programs.", "The hull is built from a list of measured and predicted phases of these elements, in the same method. Most of those were relaxed by a learned potential and then loosely by DFT, which in a few left the potential's cell as it was.", "In our tests the cohesive energies of Th to Cm missed by up to 1 eV per atom.", "The density takes Pu's mass number as 244.", "A label such as Ca1 counts that element's sites, in the structure's order.", "The formation energy is relative to fcc Ca, fcc Th, distorted δ-Pu (not its usual form, antiferromagnetic in r²SCAN, unlike the real metal) and N₂ molecules.", "Our list of phases has no other structure of this formula, so none was compared.", "A partly filled 5f shell has several states in r²SCAN, and a calculation can end in one that is up to 0.1 eV per atom above the lowest, with another gap and another ranking of the magnetic orders.", "The moments on plutonium are the spins alone, without the orbital moment, which opposes the spin and is usually as large or larger. The real moments on plutonium, and their order, may be quite different, or they may vanish.", "Thorium and plutonium have no stable isotopes, so this crystal is radioactive.", "r²SCAN can choose the wrong magnetic order, or give one to a crystal that really has none."], "caution": "Some of these results are doubtful; see the notes after them.", "values": {"formation_energy_eV_per_atom": -1.499, "energy_above_hull_meV_per_atom": 13, "cohesive_energy_eV_per_atom": 5.45, "band_gap_eV": 0.35, "gap_is_direct": false, "least_direct_gap_eV": 0.43, "density_g_per_cm3": 8.14, "volume_Å3_per_atom": 15.71, "magnetic_order": "ferromagnetic", "kind_of_order_is_decided_in_this_method": false, "net_moment_μB_per_formula_unit": 8.0, "formation_energy_with_spin_orbit_eV_per_atom": -1.528, "band_gap_with_spin_orbit_eV": 0.31, "dimensions_of_bonding": 3, "is_polar": false, "nearest_neighbours_Å": {"Pu–N": 2.37, "Th–N": 2.45, "Ca–N": 2.52}, "neighbours": {"Ca1": "6 N (4 at 2.56 and 2 at 2.62 Å) [CaN₆ octahedron, angles 86 to 94°]", "Ca2": "6 N (1 at 2.52, 2 at 2.61 and 3 at 2.64 Å) [CaN₆ octahedron, angles 84 to 95°]", "Th": "6 N (4 at 2.45 and 2 at 2.49 Å), 6 Ca (2 at 3.52 and 4 at 3.56 Å), 2 Th at 3.56 Å and 4 Pu at 3.58 Å [ThN₆ octahedron, angles 84 to 96°]", "Pu": "6 N (2 at 2.37, 3 at 2.39 and 1 at 2.43 Å), 6 Ca at 3.48 to 3.56 Å, 4 Pu (2 at 3.51 and 2 at 3.56 Å) and 2 Th at 3.58 Å [PuN₆ octahedron, angles 84 to 97°]", "N1": "2 Pu at 2.39 Å, 1 Th at 2.49 Å and 3 Ca (1 at 2.52 and 2 at 2.64 Å)", "N2": "3 Pu (2 at 2.37 and 1 at 2.39 Å) and 3 Ca (2 at 2.61 and 1 at 2.62 Å)", "N3": "1 Pu at 2.43 Å, 2 Th at 2.45 Å and 3 Ca (2 at 2.56 and 1 at 2.64 Å)"}, "shortest_distances_of_other_pairs_Å": {"Ca–Ca": 3.53}, "lowest_mixture_of_other_formulas": [{"formula": "CaPuN2", "space_group": "R-3m", "share_of_atoms": 0.667, "formation_energy_eV_per_atom": -1.448, "structure_is_from": "Alexandria"}, {"formula": "CaThN2", "space_group": "I4_1/amd", "share_of_atoms": 0.333, "formation_energy_eV_per_atom": -1.642, "structure_is_from": "OQMD"}], "energy_above_that_mixture_meV_per_atom": 13}, "structure": {"cell": {"a": 15.427, "b": 3.555, "c": 7.042, "beta": 102.56}, "sites": [["Ca", "2a", 0, 0, 0], ["Ca", "4i", 0.3316, 0, 0.6678], ["Th", "2c", 0, 0, 0.5], ["Pu", "4i", 0.3323, 0, 0.1628], ["N", "4i", 0.1647, 0, 0.6083], ["N", "4i", 0.174, 0, 0.0632], ["N", "4i", 0.4935, 0, 0.2577]], "relaxed_in": "r²SCAN", "before_relaxation": {"source": "a calculated one from the Alexandria database", "space_group": "C2/m", "cell": {"a": 15.416, "b": 3.558, "c": 7.047, "beta": 102.44}, "sites": [["Ca", "2a", 0, 0, 0], ["Ca", "4i", 0.3304, 0, 0.6688], ["Th", "2c", 0, 0, 0.5], ["Pu", "4i", 0.3314, 0, 0.1628], ["N", "4i", 0.1643, 0, 0.6116], ["N", "4i", 0.1767, 0, 0.0635], ["N", "4i", 0.4907, 0, 0.2562]]}}, "notes_on_the_results": {"notes": ["Through its 6 N, Ca1 shares edges with 6 Ca, 2 Th and 4 Pu, and corners with 4 Th and 2 Pu. Through its 6 N, Ca2 shares edges with 6 Ca, 2 Th and 4 Pu, and corners with 1 Th and 5 Pu. Through its 6 N, Th shares edges with 6 Ca, 2 Th and 4 Pu, and corners with 6 Ca. Through its 6 N, Pu shares edges with 6 Ca, 2 Th and 4 Pu, and corners with 6 Ca.", "The magnetic order is undecided, since the lowest states are too close to rank with confidence.", "The gap depends on the order: in r²SCAN and on the same k-points, another state, with opposed spins and no net moment, has a gap that is 0.25 eV wider.", "The band gap is indirect, from the zone-boundary point k = (0.5, 0.5, 0) to a point near k = (0.07, 0.36, 0.17). Both edges of the gap belong to the majority spin. The least direct gap within one spin lies at a point near k = (0.23, 0.41, 0.17). r²SCAN puts the filled 5f levels of plutonium too high and the empty ones too low, so the real gap may be much wider than r²SCAN's. Here k is in the reciprocal axes of the conventional cell.", "Spin–orbit coupling changes the gap by at most a third, and on average narrows the direct gaps by under a third of the least one, so the bands are taken not to be inverted by it."]}, "run_times": {"relaxation_and_ground_state": ["The learned potential PET-OMat, first guess at the structure, which DFT may not use (12 atoms): 6 s on 4 vCPUs (AMD EPYC).", "r²SCAN single point, 4 runs (12 atoms, spin-polarised): from 62 s to 82 s (both of those: 80 k-points, light settings) on 4 vCPUs (Intel Xeon), summing to 5.0 min.", "r²SCAN single point, 14 runs (spin-polarised): from 17 s (24 atoms, 40 k-points, light settings) to 79 s (24 atoms, 120 k-points) on 16 vCPUs, summing to 8.0 min.", "r²SCAN relaxation (12 atoms, 120 k-points, spin-polarised, 8 steps): 1.8 min on 16 vCPUs (Intel Xeon).", "r²SCAN single point with band energies, 3 runs (12 atoms, 240 k-points, spin-polarised): from 36 s (bands at 30 k-points) to 65 s (bands at 68 k-points) on 16 vCPUs (Intel Xeon), summing to 2.8 min.", "r²SCAN single point with band energies (12 atoms, 80 k-points, bands at 16 k-points, spin-polarised): 2.0 min on 4 vCPUs (Intel Xeon).", "r²SCAN+SOC single point with band energies, 2 runs (12 atoms, 80 k-points): 2.9 min (bands at 16 k-points) and 6.5 min (with a search for the band edges over many further k-points) on 16 vCPUs (Intel Xeon).", "Together these used 6.3 vCPU-hours."]}}